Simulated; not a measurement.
{"formula": "YZr3", "space_group": "Cmcm", "property": "Bader charges", "method": {"name": "r²SCAN, with Bader's analysis of the density", "program": "our DFT code", "known_error": "In our tests on over 100 crystals, our DFT code's and VASP's mean charges of an element differed by 0.01 e in the median, and by about 0.3 e at most, in perchlorates, where our DFT code's match a calculation with all the electrons."}, "notes": ["Sites are numbered by element in the order of the structure's list, and are given only where an element's atoms differ by 0.05 e or more.", "A Bader charge is not an oxidation state: in a salt it's usually smaller, and in an alloy it also counts how the atoms share the space.", "Our own script averages the atoms' charges, and gives any maximum of the density on a bond between two like atoms of a non-metal or metalloid to those atoms.", "Electrons between the atoms, as in an electride, count as an atom's unless the density has a maximum there."], "values": {"mean_charges_e": {"Y": 1.01, "Zr": -0.34}, "charges_of_unlike_sites_e": {"Zr1": -0.01, "Zr2": -0.5}, "mean_basin_volumes_Å3": {"Y": 19.1, "Zr": 27.4}}, "structure": {"cell": {"a": 6.708, "b": 11.568, "c": 5.221}, "sites": [["Y", "4c", 0, 0.0871, 0.25], ["Zr", "4c", 0, 0.5824, 0.25], ["Zr", "8g", 0.2401, 0.3316, 0.25]], "relaxed_in": "r²SCAN", "starting_structure": "a calculated one from the Open Quantum Materials Database"}, "ground_state": {"method": "r²SCAN", "program": "our DFT code", "energy_above_hull_meV_per_atom": 80, "magnetic_order": "none"}, "run_times": {"this_property": ["Our DFT code, r²SCAN single point with Bader charges (8 atoms, 420 k-points): 72 s on 4 vCPUs (Intel Xeon)."]}}